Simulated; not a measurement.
{"formula": "KZn4As3", "space_group": "R-3m", "property": "effective masses", "method": {"name": "r²SCAN without spin–orbit coupling or phonons, as the bare bands' conductivity masses, averaged over each edge's carriers at 300 K", "program": "The DFT code and BoltzTraP2 26.3.1"}, "notes": ["A carrier's mass is the harmonic mean over directions.", "The distance to the next band is the least at one k-point, among the states within 0.1 eV of the edge.", "Spin–orbit coupling splits a degenerate valence top, and can make the holes' density-of-states mass lighter."], "caution": "Some of these results are doubtful; see the notes after them.", "structure": {"cell": {"a": 4.159, "c": 34.926}, "sites": [["K", "3a", 0, 0, 0], ["Zn", "6c", 0, 0, 0.1969], ["Zn", "6c", 0, 0, 0.4147], ["As", "3b", 0, 0, 0.5], ["As", "6c", 0, 0, 0.2666]], "relaxed_in": "r²SCAN", "starting_structure": "a calculated one from the Open Quantum Materials Database"}, "values": {"electron_mass_mₑ": 0.13, "electron_masses_by_direction_mₑ": {"in the ab plane": 0.089, "along c": 1.1}, "electron_density_of_states_mass_mₑ": 0.18, "effective_density_of_conduction_states_at_300_K_per_cm3": 1.9e+18, "conduction_bottom_at": "Γ", "distance_to_the_next_conduction_band_eV": 0.81, "hole_mass_mₑ": 0.46, "hole_masses_by_direction_mₑ": {"in the ab plane": 0.33, "along c": 2.1}, "hole_density_of_states_mass_mₑ": 0.97, "effective_density_of_valence_states_at_300_K_per_cm3": 2.4e+19, "valence_top_at": "Γ", "distance_to_the_next_valence_band_eV": 0.0}, "ground_state": {"method": "r²SCAN", "program": "dft", "energy_above_hull_meV_per_atom": 8, "magnetic_order": "none"}, "notes_on_the_results": {"notes": ["Two bands meet at the valence top, to within 5 meV.", "The gap of these bands, 0.34 eV, is well under HSE06's with spin–orbit coupling, 0.57, so a light band's mass is probably too light.", "The remaining notes are on the crystal's structure and ground state.", "The crystal lies 8 meV per atom above another structure of this formula, one from our own calculations in space group Cmcm.", "In r²SCAN, a gap as narrow as this crystal's is often half the real one, or less."], "on_the_method": {"known_error": "These bands' gap is far from HSE06's, which our tests don't cover, and a light band's mass can then be off by a factor of two or more."}}, "run_times": {"this_property": ["r²SCAN single point with band energies (8 atoms, 128 k-points, bands at 48 k-points): 13 s on 4 vCPUs (Intel Xeon).", "r²SCAN single point with band energies, 5 runs (8 atoms, 128 k-points): from 5 s (bands at 320 k-points) to 14 s (bands at 184 k-points) on 16 vCPUs, summing to 51 s.", "BoltzTraP2, band interpolation and Boltzmann transport (8 atoms, 5 bands, 702 irreducible k-points): 36 s on 4 vCPUs (AMD EPYC).", "Together these used 17 vCPU-minutes."]}}